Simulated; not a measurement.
{"formula": "CsKB2Br8", "space_group": "P-3", "property": "orbital make-up of the electronic states", "method": {"name": "r²SCAN+rVV10, with Löwdin's projections of the states", "program": "our DFT code", "known_error": "In our tests on 61 crystals, our DFT code and VASP agreed within 0.05 eV on a centre and 1 point on a share nine times in ten, but another choice of orbitals often changes a share by 10 to 60% of itself, and typically moves a centre by 0.1 eV, or by 0.3 for an early metal's d and 0.7 for a metal's p."}, "notes": ["Our DFT code projects the states on free atoms' orbitals, made orthogonal by Löwdin's method, and our own script averages over energy, so counts and shares are approximate.", "A shell's centre is the mean energy of the middle 80% of its filled states, over all its element's atoms, and its marks are the means around their 10% and 90% points. Its count includes its share of the bonds, so a formally empty shell has one too.", "Energies are from the valence-band top, and states are counted down to −17 eV. A shell may have gaps between its marks, so its centre is a mean and needn't be a level. Weight in a distant band can pull a mark far out, and the centre too.", "The shares of the highest filled and the lowest empty state are means over any states that are degenerate with them. Those within 0.3 eV can differ, since a flatter band nearby can outweigh that state.", "The empty d shell of Cs isn't projected on, so the other atoms' shares take in part of that weight.", "These states are calculated without spin–orbit coupling, which would split Br 4p and Cs 5p.", "The remaining notes are on the crystal's structure and ground state.", "The gap of a halide in r²SCAN+rVV10 is typically 25 to 35% too narrow, by our tests."], "caution": "Some of these results are doubtful; see the notes after them.", "structure": {"cell": {"a": 6.569, "c": 10.022}, "sites": [["Cs", "1a", 0, 0, 0], ["K", "1b", 0, 0, 0.5], ["B", "2d", "1/3", "2/3", 0.2299], ["Br", "2d", "1/3", "2/3", 0.0289], ["Br", "6g", 0.0213, 0.4, 0.296]], "relaxed_in": "r²SCAN+rVV10", "starting_structure": "a calculated one from the Alexandria database"}, "values": {"filled_shells": {"Cs 5p": {"electrons_per_atom": 6.0, "centre_eV": -6.48, "lower_mark_eV": -6.5, "upper_mark_eV": -6.3}, "K 3p": {"electrons_per_atom": 6.0, "centre_eV": -12.09, "lower_mark_eV": -12.1, "upper_mark_eV": -12.1}, "B 2p": {"electrons_per_atom": 2.2, "centre_eV": null, "lower_mark_eV": null, "upper_mark_eV": -3.2}, "Br 4p": {"electrons_per_atom": 5.3, "centre_eV": -1.42, "lower_mark_eV": -4.2, "upper_mark_eV": -0.2}}, "shares_within_0.3_eV_of_the_valence_band_top_percent": {"Br 4p": 99, "the rest": 1}, "shares_within_0.3_eV_of_the_conduction_band_bottom_percent": {"Br 4p": 32, "B 2p": 3, "the rest": 65}, "shares_of_the_highest_filled_state_percent": {"Br 4p": 99, "the rest": 1}, "shares_of_the_lowest_empty_state_percent": {"Br 4p": 13, "B 2p": 1, "the rest": 87}}, "ground_state": {"method": "r²SCAN+rVV10", "program": "our DFT code", "energy_above_hull_meV_per_atom": 9, "magnetic_order": "none"}, "notes_on_the_results": {"notes": ["Part of B 2p lies far down, among the s bands, which pull its lower mark down to −13.9 eV, and can pull its centre too, which comes out at −6.12 eV, so neither is given as a value.", "The highest energy at which Cs 5p holds most of the states is −6.41 eV, with no empty range between that and the next filled states. The highest energy at which K 3p holds most of the states is −12.06 eV, and the next band begins 5.50 eV above that.", "The rest of the states lies in shells that aren't named, such as most elements' outer s, or in no orbital, as between the atoms. At the conduction-band bottom it is so large that the named shells are a poor description. Most metals' empty p shells aren't projected on, so their neighbours' counts and shares take in part of that weight."]}, "run_times": {"this_property": ["Our DFT code, r²SCAN+rVV10 single point with density of states (12 atoms, 75 k-points, 600-point k-mesh for the density of states): 20 s on 16 vCPUs (Intel Xeon)."]}}